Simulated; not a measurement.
{"formula": "B", "space_group": "R-3m", "property": "point defect", "of": {"defect": "interstitial B"}, "method": {"name": "r²SCAN supercell at one k-point, searched from several starting structures in PBEsol, corrected for its size, and set against HSE06's band edges", "program": "VASP 6.6.1, with our DFT code for the band edges and the permittivity, and pydefect 0.10.1 for the correction", "known_error": "This sort of defect wasn't checked systematically, but donors' levels deeper than 0.1 eV were 0.4 eV from measured ones on average, and anion vacancies' 0.6 eV; formation energies were 0.5 eV off for Schottky and Frenkel pairs, nearly all in halides, and a like calculation of neutral oxygen vacancies was 0.8 eV off."}, "notes": ["The remaining notes are on the crystal's structure and ground state.", "The gap in r²SCAN is typically 20 to 30% too narrow, by our tests."], "caution": "Some of these results are doubtful; see the notes after them.", "values": {"host_band_gap_eV": 2.1, "stable_charges": [1, 0, -1], "further_charges_may_be_stable": true, "transition_levels": [{"charges": "+1/0", "above_valence_band_eV": 1.05, "below_conduction_band_eV": 1.05}, {"charges": "0/-1", "above_valence_band_eV": 1.61, "below_conduction_band_eV": 0.49}], "formation_energy_with_fermi_level_at_valence_band_top_eV": {"+3": 3.48, "+2": 3.12, "+1": 2.98, "0": 4.03, "-1": 5.64, "-2": 8.27}, "formation_energy_with_fermi_level_in_mid_gap_eV": 4.03, "growth_for_these_energies": {"favours_the_defect": "most", "chemical_potentials_from_elements_at_0_K_eV": {"B": 0.0}, "in_equilibrium_with": ["elemental B"]}, "unpaired_electrons": {"+1": 0, "0": 1, "-1": 0}, "capture_of_a_carrier": {"charge_before": 1, "captures": "electron", "zero_phonon_line_eV": 1.05, "relaxation_energy_eV": 0.22, "mean_phonon_energy_meV": 66, "huang_rhys_factor": null, "classical_barrier_to_nonradiative_capture_eV": null, "emission_peak_if_radiative_eV": 0.83, "emission_width_at_300_K_eV": 0.31}}, "structure": {"cell": {"a": 4.899, "c": 12.514}, "sites": [["B", "18h", 0.1185, 0.8815, 0.3914], ["B", "18h", 0.1371, 0.8629, 0.1424]], "relaxed_in": "r²SCAN", "starting_structure": "a measured one from the Crystallography Open Database"}, "ground_state": {"method": "r²SCAN", "program": "our DFT code", "energy_above_hull_meV_per_atom": 0, "magnetic_order": "none"}, "notes_on_the_results": {"notes": ["Charges from +3 to −3 were calculated, in a supercell of 96 atoms whose images lie 9.8 Å apart. There, at one mean-value k-point, away from Γ, VASP relaxed about 35 defect structures with PBEsol, and then, with r²SCAN, the best at each charge that the defect held. A relaxation stops, often at its first step in the second functional, once it is predicted to gain under 4 meV more in the first or 8 meV in the second, and that gain is counted. One that runs out of steps may have up to 50 meV left. The size correction (after Kumagai and Oba) uses a static permittivity of 7.4 to 10.1 by axis.", "Aligned by the mean electrostatic potential, HSE06's valence-band top lies 0.36 eV below r²SCAN's, and its conduction-band bottom 0.14 eV above r²SCAN's, whose gap is 1.61 eV with the supercell's settings. Unless it is said below, a deep level stays put while those edges move, so its depth changes by that edge's shift.", "At a charge of +1, it has 6 B at 1.69 to 1.79 Å. At a charge of 0, with one unpaired electron, it has 6 B at 1.68 to 1.72 Å. At a charge of −1, it has 6 B at 1.65 to 1.71 Å.", "At a charge of +3 it or the atoms near it can rearrange, but the best such structure that was found misses being stable by 0.51 eV where it comes nearest: it has 6 B at 1.73 to 1.79 Å.", "At a charge of +1 the defect can capture an electron from the conduction-band bottom, which frees 1.05 eV. The atoms then move, and give 0.22 eV to phonons, so the emission peaks at 0.83 eV. By the forces that set off that motion, the phonons' mean energy is 66 meV. That makes the band 0.29 eV wide at half its height in the cold, and 0.31 eV at 300 K. The classical barrier to capture and the Huang–Rhys factor are too sensitive to the small forces that were left on the initial structure to be given. Any error in HSE06's gap passes into these energies. Stiff modes rule the phonons' mean energy, so a Huang–Rhys factor made from it would be a lower bound. In our tests in GaN, this method's emission peaks were 0.15 to 0.9 eV too low.", "With the Fermi level at the valence-band top, the formation energy is 11.26 eV at a charge of −3. By these runs that charge is never stable, and in a larger cell the defect may not keep it.", "At a charge of −2, where it isn't stable, the last carriers may be the band's own, which only so small a cell holds near the defect. The size correction reaches 2.6 eV, so the energy at a charge of +3 is less sure. Each charge's spin was chosen in PBEsol, at a k-point that splits degenerate levels, so a higher one may be the true one. Only the nearest neighbours are listed, so longer bonds may be left out.", "The search started with this B in the crystal's open spaces, in a bond, and sharing a site with an atom of each element, though the outermost charges may have begun only in the open spaces. Where that left a charge with several likely forms, r²SCAN relaxed each, and chose among them. A lower form that none of the starts leads to isn't ruled out.", "The remaining notes are on the crystal's structure and ground state.", "Learned potentials relaxed some other structures of this formula and put them higher, and DFT didn't calculate them, so one may still be lower."]}, "run_times": {"this_property": ["Our DFT code, r²SCAN single point (12 atoms, 5×5×5 k-mesh): 3 s on 4 vCPUs (AMD EPYC).", "Our DFT code, HSE06 single point with band energies (12 atoms, 5×5×5 k-mesh, bands at 5 k-points): 15 s on 16 vCPUs (AMD EPYC).", "Our DFT code, r²SCAN single point with band energies (12 atoms, 6×6×6 k-mesh, bands at 4 k-points): 8 s on 4 vCPUs (Intel Xeon).", "Our DFT code, r²SCAN DFPT Γ-point phonons, permittivity and Born charges with their ground state (12 atoms, 6×6×6 k-mesh, 6×6×6 k-mesh for the density and further k-points of its own for the field's response): 7 s on 16 vCPUs (AMD EPYC).", "pydefect, finite-size charge corrections, 42 runs: 1 to 5 s each on 4 vCPUs, summing to 1.8 min.", "Its runs, timed or not, include those on the perfect crystal, and any on an element, but not those behind its hull of competing phases."]}}